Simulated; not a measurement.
{"defect": "a vacancy of N", "place": "1.1 Å inside the electrode from interface 1", "stack": "monoclinic HfO₂(001) between TiN(111) electrodes", "series": ["The electrode's outermost N site at interface 1, in a stack of monoclinic HfO₂(001) between TiN(111) electrodes, by what takes it", "A vacancy of N, in a stack of monoclinic HfO₂(001) between TiN(111) electrodes, by its depth"], "model": "The clean cell has 356 atoms and an area of 159 Å², with sides of 15.3 and 10.4 Å. It repeats the electrode and the oxide with no vacuum, so it's a shorted capacitor with two interfaces, whose outer planes of metal are 18.3 Å apart. The electrode is 7 atomic planes of rock-salt TiN(111), ending in Ti. It's strained by +2.5% and 0.0% in the plane, to fit the oxide, which has r²SCAN's lattice. The oxide has its exact formula, with no further oxygen for the electrode. From interface 1 to 2, its planes of 12 cations have 12, 24, 24, 24, 24, 24 and 12 O atoms before, between and after them. The learned potential PET-MAD annealed its faces from 2200 K, with springs that kept the electrode whole and the layers from mixing. r²SCAN took the lowest of 3 such stacks, tried 28 local disturbances on it (none of the last round lowered it by over 0.06 eV), and relaxed its atoms and period. It is one model, and a real interface has many structures.", "method": "Plane-wave PAW DFT, with waves that fade out about a cutoff of 510 eV and end at 561, a shifted 2×2×1 k-mesh and 0.2 eV of Gaussian smearing, extrapolated to none. The meta-GGA r²SCAN relaxed all the atoms. The screened hybrid HSE06, the meta-GGA LAK and the GGA PBEsol are single points on its structures. Each functional's last run had a search for lower electronic states, and a free spin unless a note says otherwise. A hybrid gives the oxide the widest gap of these, and is the least suited to the metal. The learned potential PET-MAD relaxed 18 starts at this site. r²SCAN relaxed 2 of the resulting forms. Before r²SCAN's lowest form was chosen, another learned potential relaxed 64 distortions of the best so far, which gave no new form to try. The lattice is the clean stack's. Every formation energy includes r²SCAN's step to a 4×4×1 mesh, which is +0.02 eV. The oxide's band edges are its bulk's in the same functional, lined up by the potential at its inner atoms. The cell is neutral, so any charge on the defect comes from the electrodes, whose Fermi level sets it. Every value is for this cell's 6.3 × 10¹³ defects per cm², with no correction to a lone defect. Inside the oxide that density favours smaller charges, lowers a positive defect's levels and raises a negative one's. No value has vibrations or temperature.", "known_errors": "Against 10 measured barriers for electrons, in stacks with stoichiometric interfaces, HSE06 was 1.34 eV off on average (42% of their size), mostly too low. That failed our check, as it did no better between like cases than predicting no change. Against 8 measured barriers for electrons, in stacks with oxidised interfaces, HSE06 was 0.80 eV off on average (25% of their size), mostly too low. That failed our check, as it did no better between like cases than predicting no change. A defect's shift of the barrier had the measured sign in 9 of 9 cases in HSE06, as a median over sites, though 7 of those medians were under 0.1 eV. No formation energy or size of a shift was checked. Where this model's barriers differ from a real gate's, a defect inside the oxide can take another charge there, and its energy differs by about its charge times that. In r²SCAN, doubling the cell's area (at one k-point) lowered the formation energies of charged defects inside the oxide by 0.07 to 0.21 eV in HfO₂ (four cases, averaging 3.5% of their mean size) and by 0.4 to 0.5 eV in SiO₂ (three, 23%). It moved two in amorphous Al₂O₃ by −0.1 and +0.7 eV, the second of which had rebuilt the small cell's glass, and two at an interface by up to 0.06 eV. A harder search, from other random starts, agreed within 0.02 eV in 22 of 23 sampled cases, and lowered one O vacancy in a glass by 1.4 eV (23%). Both used only PET-MAD. Further starts from another learned potential lowered 5 of 50 cases by over 0.1 eV, by a median of 0.4 eV (19%) and up to 4.8, and the method says whether this case had those. No search annealed, so a lower form can still be missed, above all in a glass.", "notes": ["In PBEsol the oxide's inner atoms hold a little charge at the Fermi level, in the tails of the electrode's states or in states of their own.", "In HSE06 the spins of far atoms differ from the clean stack's, which adds noise to that energy."], "conventions": "A formation energy exchanges atoms with N₂ molecules. Edges and peaks count from the Fermi level, and the near atoms' places from the defect, with z rising through the oxide from interface 1 to 2. The barrier runs from the Fermi level to the oxide's conduction edge. The bands' shift fades towards a far electrode because the two are shorted. The barrier's shift follows that of the bands back to the nearer interface, and a positive one raises the electrode's effective work function.", "the_site_in_the_clean_stack_in_r²SCAN": [{"atom": "N101", "bonds_angstrom": ["Ti 2.05", "Ti 2.07", "Ti 2.10", "Ti 2.11", "Ti 2.11", "Ti 2.15"], "bader_charge": -1.9}], "formation_energy_eV": {"HSE06": 3.37, "LAK": 3.37, "r²SCAN": 3.65, "PBEsol": 3.58}, "electron_barrier_of_the_clean_interface_eV": {"HSE06": 0.73, "LAK": 0.58, "r²SCAN": 0.5, "PBEsol": 0.34}, "shift_of_that_barrier_eV": {"HSE06": 0.02, "LAK": 0.02, "r²SCAN": 0.02, "PBEsol": 0.02}, "agreement_of_the_functionals": {"formation_energy": "the same sign in all, with a spread of 0.28 eV, or 8% of its mean size", "shift_of_the_barrier": "within 0.02 eV of zero in all, with a spread of 0.00 eV"}, "relaxed_structure": {"r²SCAN": {"bonds_angstrom": {"Ti138": {"N117": 2.08, "N118": 2.08, "O142": 2.16, "O148": 2.37}, "Ti122": {"N102": 2.08, "N105": 2.1, "O145": 2.12, "O148": 2.14, "Ti121": 3.09}, "Ti83": {"N65": 2.07, "N105": 2.11, "N104": 2.12, "N62": 2.12, "N61": 2.14}, "Ti121": {"N120": 2.06, "N104": 2.1, "O147": 2.15, "O142": 2.33, "Ti122": 3.09}, "Ti99": {"N77": 2.07, "N78": 2.11, "N61": 2.12, "N120": 2.13, "N117": 2.2}, "Ti81": {"N63": 2.04, "N62": 2.13, "N118": 2.13, "N102": 2.15, "N78": 2.15}}, "distances_across_the_vacancy_angstrom": {"Ti138–Ti99": {"now": 2.93, "clean": 2.84}, "Ti122–Ti83": {"now": 2.94, "clean": 2.86}, "Ti138–Ti81": {"now": 2.96, "clean": 2.9}, "Ti83–Ti121": {"now": 3.09, "clean": 2.92}, "Ti122–Ti81": {"now": 3.03, "clean": 2.94}, "Ti121–Ti99": {"now": 3.11, "clean": 2.96}}, "largest_move_of_a_host_atom_angstrom": {"within 5 Å": 0.1, "beyond": 0.04}, "near_atoms_angstrom": {"Ti138": [-1.51, 0.86, 1.1], "Ti122": [1.53, 0.83, 1.15], "Ti121": [-0.03, -1.83, 1.21], "Ti83": [1.6, -0.88, -1.24], "Ti81": [0.0, 1.8, -1.28], "Ti99": [-1.59, -0.84, -1.29], "N61": [0.0, -1.68, -2.42], "N120": [-1.51, -2.56, -0.03], "N102": [1.54, 2.57, 0.0], "N104": [1.52, -2.59, 0.0], "N62": [1.53, 0.88, -2.43], "N118": [-1.53, 2.61, -0.02], "N78": [-1.56, 0.91, -2.47], "N105": [3.07, 0.0, -0.01], "O148": [0.17, 1.72, 2.54], "O142": [-1.72, -0.82, 2.44], "N117": [-3.11, 0.08, 0.01], "O145": [3.09, 1.59, 2.36], "N63": [0.0, 3.49, -2.44], "N65": [3.07, -1.7, -2.44], "N77": [-3.08, -1.67, -2.46], "O147": [0.16, -3.52, 2.53]}}}, "electrons": {"HSE06": {"oxide_edges_nearest_the_defect_in_the_clean_stack_eV": {"valence": -4.95, "conduction": 0.73}, "bader_charges": {"Ti138": 1.08, "Ti122": 1.28, "Ti83": 1.63, "Ti121": 1.17, "Ti99": 1.59, "Ti81": 1.59}, "their_changes_from_the_clean_stack": {"Ti138": -0.44, "Ti122": -0.35, "Ti83": -0.23, "Ti121": -0.29, "Ti99": -0.23, "Ti81": -0.26}, "spin_on_the_near_atoms_muB": 0.63, "shift_of_the_oxide's_bands_eV_by_distance_from_that_interface": {"4 Å": 0.02, "6 Å": 0.01, "9 Å": 0.01, "12 Å": 0.01, "14 Å": 0.01}}, "LAK": {"oxide_edges_nearest_the_defect_in_the_clean_stack_eV": {"valence": -4.22, "conduction": 0.58}, "bader_charges": {"Ti138": 1.09, "Ti122": 1.29, "Ti83": 1.65, "Ti121": 1.17, "Ti99": 1.61, "Ti81": 1.61}, "their_changes_from_the_clean_stack": {"Ti138": -0.47, "Ti122": -0.36, "Ti83": -0.24, "Ti121": -0.28, "Ti99": -0.24, "Ti81": -0.26}, "spin_on_the_near_atoms_muB": 0.02, "shift_of_the_oxide's_bands_eV_by_distance_from_that_interface": {"4 Å": 0.01, "6 Å": 0.01, "9 Å": 0.01, "12 Å": 0.01, "14 Å": 0.0}}, "r²SCAN": {"oxide_edges_nearest_the_defect_in_the_clean_stack_eV": {"valence": -4.09, "conduction": 0.5}, "bader_charges": {"Ti138": 1.05, "Ti122": 1.25, "Ti83": 1.59, "Ti121": 1.16, "Ti99": 1.55, "Ti81": 1.55}, "their_changes_from_the_clean_stack": {"Ti138": -0.45, "Ti122": -0.35, "Ti83": -0.23, "Ti121": -0.27, "Ti99": -0.23, "Ti81": -0.25}, "spin_on_the_near_atoms_muB": 0.0, "shift_of_the_oxide's_bands_eV_by_distance_from_that_interface": {"4 Å": 0.01, "6 Å": 0.01, "9 Å": 0.01, "12 Å": 0.01, "14 Å": 0.0}}, "PBEsol": {"oxide_edges_nearest_the_defect_in_the_clean_stack_eV": {"valence": -3.63, "conduction": 0.34}, "bader_charges": {"Ti138": 1.01, "Ti122": 1.19, "Ti83": 1.51, "Ti121": 1.12, "Ti99": 1.47, "Ti81": 1.47}, "their_changes_from_the_clean_stack": {"Ti138": -0.41, "Ti122": -0.33, "Ti83": -0.21, "Ti121": -0.26, "Ti99": -0.21, "Ti81": -0.23}, "spin_on_the_near_atoms_muB": 0.0, "shift_of_the_oxide's_bands_eV_by_distance_from_that_interface": {"4 Å": 0.01, "6 Å": 0.01, "9 Å": 0.01, "12 Å": 0.01, "14 Å": 0.0}}}, "run_times": ["search of the defect's forms with the learned potential PET-MAD (355 atoms): 220 s on 16 vCPUs (AMD EPYC).", "relaxation with r²SCAN, 3 runs (355 to 356 atoms): 173 to 1,422 s each on 32 vCPUs (AMD EPYC).", "single point with r²SCAN, 2 runs (355 to 356 atoms): 2,850 to 2,931 s each on 32 vCPUs (AMD EPYC).", "relaxations with a learned potential, and not DFT (355 atoms): 10 s on one shared H100.", "single point with r²SCAN, 2 runs (355 to 356 atoms): 124 to 140 s each on one H200.", "single point with HSE06, 2 runs (355 to 356 atoms): 2,137 to 3,213 s each on one H200.", "single point with LAK, 2 runs (355 to 356 atoms): 3,047 to 3,915 s each on 32 vCPUs (AMD EPYC).", "single point with PBEsol, 2 runs (355 to 356 atoms): 675 to 848 s each on 32 vCPUs (AMD EPYC)."]}